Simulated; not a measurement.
{"formula": "CsNiSbCl6", "space_group": "P312", "property": "refractive index and optical absorption", "method": {"name": "r²SCAN+U+rVV10 by independent particles, moved to HSE06's gap, without excitons, local fields, phonons or spin–orbit coupling", "program": "dft", "known_error": "We have no test on magnets, and in our tests on 54 other crystals with direct gaps over 1.2 eV, it missed the refractive index measured below the gap by 3% on average."}, "notes": ["In a magnet one shift for all transitions is crude, and those within an ion's own shell, which colour many such crystals, are missing. If p, d or f levels of Sb form a band edge, spin–orbit coupling mixes them, which can brighten a weak or forbidden transition, though not one that parity forbids, and can shrink the spread between polarisations.", "The onsets share the error of HSE06's gap. In our tests on 44 magnetic insulators of 3d metals, HSE06 missed the measured gap, mostly an edge of absorption, by 0.7 eV on average, and was usually too wide.", "Coordinates of k are in the reciprocal axes of the conventional cell.", "The remaining notes are on the crystal's structure and ground state.", "In our tests on five chlorides and bromides, the gap in r²SCAN with a U was up to 1.5 eV too narrow.", "r²SCAN+U+rVV10 can choose the wrong magnetic order, or give one to a crystal that really has none."], "caution": "Some of these results are doubtful; see the notes after them.", "values": {"refractive_index_at_long_wavelengths": 1.84, "electronic_permittivity": 3.38, "refractive_index_at_589_nm": 1.89, "refractive_index_at_589_nm_by_polarisation": {"across c": 1.91, "along c": 1.86}, "birefringence_at_long_wavelengths": 0.043, "birefringence_at_589_nm": 0.048, "abbe_number": 20, "onset_of_direct_absorption_at_1_per_μm_eV": 4.53, "onset_above_band_gap_eV": 1.09, "onset_of_direct_absorption_at_10_per_μm_eV": 4.66, "direct_absorption_at_589_nm_per_μm": 0, "efficiency_of_an_ideal_solar_cell_0.5_μm_thick_by_direct_absorption_percent": 0.3}, "structure": {"cell": {"a": 6.567, "c": 7.758}, "sites": [["Cs", "1a", 0, 0, 0], ["Ni", "1d", "1/3", "2/3", 0.5], ["Sb", "1f", "2/3", "1/3", 0.5], ["Cl", "6l", 0.0275, 0.3781, 0.6851]], "relaxed_in": "r²SCAN+U+rVV10 (U = 2.4 eV on Ni)", "starting_structure": "a calculated one from the Alexandria database"}, "ground_state": {"method": "r²SCAN+U+rVV10", "program": "dft", "energy_above_hull_meV_per_atom": 77, "magnetic_order": "ferromagnetic", "kind_of_order_is_decided_in_this_method": false}, "notes_on_the_results": {"notes": ["Every transition is moved up by 0.87 eV, which makes the least direct gap 3.45 eV, as in HSE06. That is also its band gap, to within 0.02 eV.", "The transition across r²SCAN+U+rVV10's least direct gap, at a point near k = (0.38, −0.11, 0.43), is forbidden or nearly so: its Kane energy 2|p|²/m is under 0.01 eV. The first transition at that point whose mean Kane energy is 1 eV or more lies 1.27 eV higher.", "Direct absorption that is under 1 per μm, but can still matter in a thick piece, begins at the least direct gap of 3.45 eV.", "Some polarisation reaches 1 per μm at 3.46 eV, but from 3.52 to 4.50 eV none does, and only at 4.66 eV do they all. By axis, it is first reached at 4.66 eV across c and 3.46 eV along c. In between, the strongest absorption falls back to 0.00 per μm, at 3.89 eV.", "Up to 10 eV, the mean ε₂, smoothed by 0.1 eV, has peaks of 6.4 at 5.1 eV, 4.6 at 6.8 eV and 1.6 at 8.2 eV.", "A weaker band lies below the main absorption, and the onset at 1 per μm may be either's.", "The remaining notes are on the crystal's structure and ground state.", "The magnetic order is undecided, since the lowest states are too close to rank with confidence."]}, "run_times": {"this_property": ["HSE06 single point with band energies (9 atoms, 24 k-points, bands at 2 k-points, spin-polarised): 89 s on 16 vCPUs (Intel Xeon).", "r²SCAN+U+rVV10 single point with independent-particle optics (9 atoms, 180 k-points, 99 bands, k·p interpolation between the k-points, spin-polarised): 36 s on 16 vCPUs (Intel Xeon).", "r²SCAN+U+rVV10 single point with independent-particle optics (9 atoms, 180 k-points, 1 k-point for the optics, 27 empty bands, spin-polarised): 57 s on 16 vCPUs (Intel Xeon).", "Together these used 49 vCPU-minutes."]}}